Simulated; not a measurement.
{"material": "amorphous Sb₂₅As₁₄Se₆₁", "family": "selector and phase-change alloys", "design": {"base": "Se", "second": "Sb", "second_percent": 25, "third": "As", "third_percent": 14, "fourth": null, "fourth_percent": 0}, "nominal_atomic_percent": {"As": 14.0, "Sb": 25.0, "Se": 61.0}, "method": "One cell of this glass. A learned potential (a NEP) made a melt of about 100 atoms at 1400 K. The DFT code then cooled it on r²SCAN+rVV10's own forces, from 1200 to 300 K at 14 K/ps under 0.3 GPa, at Γ, with large-core PAW datasets, a cutoff of 300 eV, a smearing of 0.15 eV, steps of 10 fs and a loose convergence of the electrons. It then relaxed the atoms and the volume at 0 K, with its usual datasets. One cell's values scatter about the glass's. The load was chosen to bring six trial glasses near their measured densities when a learned potential cooled them. So fast a quench leaves more disorder than a real glass has, and the composition may really crystallise or unmix. The DFT code calculated the cells in r²SCAN+rVV10 at Γ, without spin. A cell counts as relaxed if no force is over 0.15 eV/Å. A learned potential proposes how the ions follow a strain or a field, and directions in which it slides are pinned. That can leave one cell's modulus a fifth too high. The moduli are Voigt's averages, an upper bound. Neighbours are counted within 0.4 Å of the sum of their covalent radii but not across four-membered rings, and their means are over the atoms. The mean bond length averages each kind of bond's median. The formation energy is from the elements' crystals, in the same build and at the same cutoff but on their own k-meshes, with no correction. The electrons' responses are plain r²SCAN's. ε∞ and the Born charges are by perturbation theory, on a shifted 2×2×2 mesh. The spectrum is the DFT code's, of independent electrons on a 2×2×2 mesh, with the empty bands raised by HSE06's shift. Tauc's line is fitted where α is 100,000 to 400,000 per cm. The index is at 1550 nm, from that spectrum alone. The index leaves out the defects' absorption, below the Tauc gap or under 0.25 eV in r²SCAN. From that cut up to the foot of the range of Tauc's fit, or to 0.2 eV above the cut if that is higher, ε₂ is capped by a curve of Tauc's form, (1 − cut/E)², which is scaled to meet the spectrum there, so that ε₂ falls to zero with no step. That shape is a choice. The cut, and the share of ε₂ that the cap keeps, are the whole glass's. A nearly gapless cell's index can be a fifth from the others'. In plain r²SCAN this cell's gap is 1.22 eV at Γ, but 1.17 eV on the spectrum's mesh, so a gap at Γ overstates its band gap.", "check_against_measurements": "None of these values has been checked against measurements.", "atoms_in_the_cell": {"As": 14, "Sb": 26, "Se": 62}, "density_g_per_cm3": 4.856, "youngs_modulus_gpa": null, "mean_coordination": 2.451, "mean_bond_length_angstrom": 2.552, "formation_energy_ev_per_atom": -0.115, "static_dielectric_constant": 18.2, "refractive_index": 3.061, "tauc_gap_ev": 1.477, "bulk_modulus_gpa": null, "shear_modulus_gpa": null, "electronic_dielectric_constant": 9.366, "hse06_gap_between_levels_at_gamma_ev": 1.588, "failures": [], "structure_relaxed_by_dft": {"cubic_cell_side_angstrom": 14.605, "positions_angstrom": {"As": [[12.299, 5.231, 4.786], [13.328, 9.889, 7.758], [3.801, 1.659, 11.463], [0.702, 10.302, 3.532], [8.917, 5.18, 10.01], [14.402, 2.968, 5.124], [0.254, 0.376, 1.293], [10.138, 2.856, 2.734], [9.973, 10.137, 5.753], [13.577, 14.122, 6.71], [1.52, 8.099, 13.98], [6.508, 1.997, 3.708], [10.09, 7.805, 12.269], [1.401, 14.601, 6.944]], "Sb": [[8.795, 5.836, 5.947], [6.896, 11.619, 0.757], [4.82, 6.333, 4.452], [4.352, 0.118, 1.726], [11.043, 13.863, 4.047], [5.382, 7.968, 0.316], [8.912, 4.481, 13.699], [10.295, 8.512, 8.571], [5.309, 11.887, 9.775], [11.942, 10.097, 3.91], [1.011, 12.972, 11.417], [3.317, 10.441, 1.175], [13.445, 11.456, 0.282], [1.307, 2.173, 14.091], [12.756, 3.972, 13.33], [8.694, 9.122, 2.017], [3.326, 4.964, 13.012], [1.237, 6.517, 5.827], [6.877, 12.968, 4.394], [1.578, 3.745, 9.096], [8.457, 0.761, 11.446], [4.967, 5.798, 8.329], [14.253, 7.897, 12.038], [10.172, 13.288, 13.803], [2.938, 8.999, 8.837], [7.333, 2.335, 7.965]], "Se": [[12.685, 1.701, 6.232], [11.123, 8.293, 2.305], [8.003, 12.864, 12.411], [5.304, 0.435, 10.222], [10.183, 2.466, 0.357], [11.04, 5.105, 2.697], [7.913, 0.708, 5.194], [2.261, 8.606, 2.909], [12.868, 10.902, 9.946], [2.563, 14.552, 12.862], [6.829, 3.912, 10.091], [10.111, 3.57, 11.548], [11.475, 11.09, 13.23], [0.96, 1.173, 9.018], [3.655, 3.641, 7.633], [7.528, 6.879, 1.442], [1.746, 12.144, 2.326], [5.4, 9.251, 9.748], [9.527, 3.673, 7.292], [9.786, 12.568, 5.95], [14.499, 4.552, 7.136], [6.585, 9.799, 13.529], [1.723, 1.573, 5.213], [4.428, 13.839, 4.158], [0.572, 11.446, 7.3], [8.002, 6.721, 11.707], [10.806, 11.912, 2.38], [2.0, 5.949, 0.393], [10.806, 11.886, 9.47], [14.16, 1.969, 12.253], [11.384, 6.952, 10.427], [4.377, 7.834, 6.535], [8.043, 7.347, 7.987], [10.981, 0.289, 11.978], [4.276, 12.311, 7.426], [13.544, 13.203, 4.473], [10.807, 6.291, 14.079], [11.319, 6.917, 6.16], [4.846, 7.006, 12.572], [2.662, 4.991, 4.184], [6.152, 4.67, 5.965], [6.849, 0.771, 1.638], [7.973, 3.811, 3.172], [14.567, 8.042, 8.465], [4.694, 12.808, 14.576], [14.031, 6.65, 3.908], [13.808, 8.18, 0.003], [0.832, 11.118, 13.205], [14.351, 3.999, 1.059], [4.738, 3.641, 0.167], [3.007, 11.271, 10.922], [2.723, 6.606, 9.819], [13.422, 2.088, 2.225], [5.496, 2.035, 13.174], [13.378, 14.03, 14.29], [8.092, 9.266, 4.587], [5.513, 10.368, 2.643], [9.176, 10.286, 10.128], [8.88, 0.436, 8.911], [14.404, 5.314, 11.844], [1.783, 10.23, 5.687], [6.239, 11.459, 6.427]]}}, "notes_on_the_results": {"why_null": "Values of youngs_modulus_gpa, bulk_modulus_gpa and shear_modulus_gpa that aren't known to be sound are left out."}, "run_times": ["melt and quench on a learned NEP in LAMMPS, and an anneal on PET-MAD-S 1.6, of which only 4 hot melts are used here, 6 runs (98 to 102 atoms): 1,088 to 1,396 s each on 4 vCPUs (AMD EPYC).", "r²SCAN+rVV10 dynamics in the DFT code, for one of a quench's four stages, 16 runs (98 to 102 atoms): 187 to 305 s each on one H100.", "r²SCAN+rVV10 relaxation, 4 runs (98 to 102 atoms): 120 to 139 s each on 8 vCPUs (AMD EPYC).", "r²SCAN optical spectrum and HSE06 levels in the DFT code, 4 runs (98 to 102 atoms): 123 to 148 s each on 16 vCPUs (AMD EPYC).", "r²SCAN+rVV10 elastic constants in the DFT code, with the ions' moves proposed by the learned potential PET-MAD-S 1.6, 4 runs (98 to 102 atoms): 182 to 715 s each on 16 vCPUs (AMD EPYC, Intel Xeon).", "r²SCAN response to a field in the DFT code, 4 runs (98 to 102 atoms): 23 to 29 s each on one H100.", "r²SCAN+rVV10 force constants in the DFT code, along moves proposed by the learned potential PET-MAD-S 1.6, 4 runs (98 to 102 atoms): 126 to 176 s each on 16 vCPUs (AMD EPYC)."]}